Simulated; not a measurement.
{"subject": "A step of wet etching: the Ge–Si bond of Ge(OSiH₃)₂(SiH₃)–SiH₃, attacked in water by peracetic acid, as an oxidant, with 3 further water molecules", "context": "The cluster is a free molecule that stands for one site of SiGe under its native oxide, with no lattice to hold it. The etchant is met in mixtures of HF, H₂O₂ and acetic acid. Clusters and etchants are crossed systematically, so this needn't be a workable etch, and one step's rate isn't a film's etch rate.", "cluster_smiles": "[SiH3][O][Ge:1]([SiH3])([O][SiH3])[SiH3:2]", "etchant_smiles": "[OH:3][O:4]C(C)=O", "numbered_atoms": "1 is the centre, 2 leaves it, and 3 or an atom like it attacks, and parts from 4. Protons on N, O, S and halogens are free to move, so the names are of the starting forms.", "total_charge": 0, "method": {"search": "A learned potential (OrbMol-v2), with a correction for the solvent that we fitted to DFT, searched at random for the complexes, intermediates and saddles, with protons passing directly or by way of the other molecules. It kept only paths on which the named etchant breaks the named bond, though a water may bind the centre too, and which leave the cluster's other bonds whole. So an attack by another of the molecules, on another bond or on a capping group may be faster. Most of that search ran on a quicker network that we taught to copy the potential, which then refined the lowest. All structures are closed shells, so no path by way of radicals, or of the solid's own electrons and holes, was searched.", "structures_and_vibrations": "B3LYP-D4 in PySCF, in a C-PCM continuum of water with SMD's radii (but at least 2 Å for metals), then converged the lowest candidates, followed each saddle downhill to both its ends by relaxations in short steps, and gave the vibrations, by differences of its forces. Its basis is def2-SVP on H to F, and def2-TZVP on heavier atoms without the main groups' f functions, with diffuse functions on N, chalcogens and halogens. Every structure, vibration and energy here is from DFT or beyond. ", "energies": "Final energies are single points by PySCF, in the def2-TZVPD basis with density fitting, in SMD's continuum of water at 25 °C, with SMD18's radii for Br and I and at least 2 Å for each metal. Elements past Kr have def2's scalar-relativistic core potentials, and there is no other relativity, no spin–orbit coupling and no counterpoise correction. The second continuum is C-PCM, with 1.2 times the van der Waals radii (1.32 Å for H, and at least 2.4 Å for metals) and no surface tensions. The values in a vacuum are on the same structures. There most ions with two or more negative charges don't bind their last electrons, which only the basis holds in. CCSD(T) is a composite estimate of its basis limit in a vacuum, with ωB97M-V's solvation energy added: Hartree–Fock in quadruple zeta, MP2's correlation extrapolated from triple and quadruple zeta (both by PySCF), and Psi4's DLPNO-CCSD(T) less its local MP2 in triple zeta, with its normal cut-offs, but for a tight one on pairs and looser ones on triples. The bases are jun-cc-pV(n+d)Z for H, B to F and Al to Cl, cc-pwCVnZ for the d block, and aug-cc-pwCVnZ less its highest diffuse shell for the heavier p block, with core potentials from Cu on. The d block's outer cores and the heavier p block's d shells are correlated, and other cores are frozen. On 14 small reactions of ours, the local approximation was 0.014 eV (0.6% of their mean size) from canonical CCSD(T) on average, and at most 0.04 eV (3%), and bound every complex a little too weakly.", "charges_and_bond_orders": "Charges, Wiberg's bond orders (both in intrinsic atomic orbitals) and frontier levels are ωB97M-V's in SMD. Atoms are numbered by their lines in that point's own structure, and angles are in degrees.", "free_energies": "A free energy adds to each method's energy the zero-point and thermal terms of a rigid rotor and harmonic oscillator, with Grimme's free-rotor entropy for soft modes, at 1 mol/L. Each state is the lowest arrangement that was found for it, with no symmetry number or entropy of conformers, so values are for one bond. Changes of conformer and of hydrogen bonds, the moves of protons away from an intermediate's centre or within the reactants' and products' complexes, and a metal's uptake of water are all taken to be fast.", "barriers_and_rates": "The barrier is the largest rise in free energy along the path, from the separate reactants, their complex, or any intermediate that is reached before that rise's top. B3LYP-D4, with estimated thermal terms, judges which minima off the path are so reached. But where such a minimum seemed deep enough to raise the barrier, and its way in lay within about 30 kJ/mol of that top, ωB97M-V at 25 °C settles it for all methods. Every method's barrier is along the path that is lowest by ωB97M-V, which needn't be its own lowest. Rates are Eyring's, with no tunnelling or recrossing. The continuum is that of pure water at 25 °C at every temperature, which is a rough stand-in for a hot or concentrated bath, and its own entropy is counted in the energy. Bringing molecules together costs a gas's entropy here, so a barrier from the separate reactants probably grows too fast with temperature, by roughly 15 kJ/mol in 100 K, and these rates give no reliable activation energy."}, "known_errors": "These calculations missed their check against measurements, in every method. On 31 measured rates of molecules in water, ωB97M-V's barriers are 13 kJ/mol (17%) off on average, which is over a hundredfold in rate. It orders 49 of 53 clearly different pairs of molecules' rates rightly, but its differences are about as far off as the measured ones are large. Against 19 etch rates of Si, Ge and their compounds, each taken as one site's barrier, it's 27 kJ/mol (30%) off, and orders only 16 of 21 clear pairs rightly, so it doesn't predict selectivities. Its 22 activation energies are 30 kJ/mol (51%) too low on average. No molecule tested an oxidation, fluoride's attack on Si, or any bond of Si or Ge but Si–O, and nothing tested HfO₂, ZrO₂, a low-k film or any III–V compound but AlN. For bonds of Ge, ωB97M-V rightly makes SiGe slower than Si in TMAH, but with a barrier 40 kJ/mol (46%) too high. That of Ge in H₂O₂ is 57 (83%) too high, which wrongly makes it slower than Si there, though it really etches far faster. In our oxidations by peroxides, ωB97M-V is on average 14 kJ/mol (about 12% of the barrier) above CCSD(T) at 100 highest saddles whose O–O is over 1.7 Å, by up to 49, but on average level with it at 292 shorter ones. So a barrier with a long O–O is probably too high, and its choice between two mechanisms with unlike O–O lengths is unreliable. The products' complex is the lowest oxidised form that was found, which may lie further steps beyond the last saddle. In our own tests, three new searches in place of the one, with an earlier and less thorough way of following them up, moved 102 barriers by 4 kJ/mol (6%) on average, 13 of them by over 10, and by at most 26. Converging and vibrating the structures again in a triple-zeta basis on every atom moved 21 smaller cases' barriers by 1.2 kJ/mol (1.4%) on average, and by at most 4. The forces leave out the grid's response. Adding it, on a finer grid, moved 34 structures' free energies by 0.3 kJ/mol on average (0.4% of a typical barrier), and by at most 3.", "separate_reactants": {"about": "The zero of every level is the cluster alone at 1 mol/L, and the etchant together with its waters at 1 mol/L, each in the continuum.", "cluster": {"centre": "Ge3", "centre's_charge": 0.85, "centre's_neighbours": [{"atoms": "Ge3–Si5", "group": "SiH₃, which leaves", "length_ang": 2.408, "bond_order": 0.93, "charge": 0.42}, {"atoms": "Ge3–O2", "group": "O(Si)", "length_ang": 1.819, "bond_order": 0.71, "charge": -0.98, "hydrogen_bonds_accepted": 0, "angle_from_the_leaving_atom": 110}, {"atoms": "Ge3–Si4", "group": "SiH₃", "length_ang": 2.4, "bond_order": 0.94, "charge": 0.45, "angle_from_the_leaving_atom": 126}, {"atoms": "Ge3–O6", "group": "O(Si)", "length_ang": 1.822, "bond_order": 0.7, "charge": -0.98, "hydrogen_bonds_accepted": 0, "angle_from_the_leaving_atom": 106}], "highest_filled_eV": -9.34, "lowest_empty_eV": 0.742}, "etchant_with_its_waters": {"molecules": "C₂H₄O₃ + 3 H₂O", "highest_filled_eV": -11.032}}, "mechanism": "oxidation in several steps", "lowest_path_found": [{"point": "the reactants' complex", "molecules": "GeSi₄H₁₂O₂ + C₂H₄O₃ + 3 H₂O", "free_energy_at_25_C_kJ_per_mol": {"ωB97M-V": 19.9, "PBE0-D3(BJ)": 22.2, "r²SCAN-D4": 22.8, "LC-ωPBE-D3(BJ)": 19.2, "ωB97M-V in C-PCM": 26.6}, "energy_without_thermal_terms_by_ωB97M-V_kJ_per_mol": -44.7, "centre": "Ge3", "centre's_charge": 0.81, "centre's_neighbours": [{"atoms": "Ge3–Si7", "group": "SiH₃, which leaves", "length_ang": 2.402, "bond_order": 0.94, "charge": 0.46}, {"atoms": "Ge3–O2", "group": "O(Si)", "length_ang": 1.844, "bond_order": 0.67, "charge": -0.96, "hydrogen_bonds_accepted": 1, "angle_from_the_leaving_atom": 105}, {"atoms": "Ge3–Si4", "group": "SiH₃", "length_ang": 2.41, "bond_order": 0.93, "charge": 0.43, "angle_from_the_leaving_atom": 123}, {"atoms": "Ge3–O5", "group": "O(Si)", "length_ang": 1.831, "bond_order": 0.69, "charge": -0.95, "hydrogen_bonds_accepted": 1, "angle_from_the_leaving_atom": 111}]}, {"point": "saddle 1", "what": "Between the two ends of its descents, Ge3–O8 forms, H32 moves from O14 to O13, H34 moves from O15 to O14 and H36 moves from O8 to O15.", "unstable_mode_per_cm": "476i", "that_mode_mostly_changes": ["O15–H34", "O14–H34"], "free_energy_at_25_C_kJ_per_mol": {"ωB97M-V": 67.2, "PBE0-D3(BJ)": 63.4, "r²SCAN-D4": 52.7, "LC-ωPBE-D3(BJ)": 67.8, "ωB97M-V in C-PCM": 77.3}, "energy_without_thermal_terms_by_ωB97M-V_kJ_per_mol": 6.1, "centre": "Ge3", "centre's_charge": 0.82, "centre's_neighbours": [{"atoms": "Ge3–Si7", "group": "SiH₃, which leaves", "length_ang": 2.404, "bond_order": 0.93, "charge": 0.44}, {"atoms": "Ge3–O2", "group": "O(Si)", "length_ang": 1.845, "bond_order": 0.67, "charge": -0.95, "hydrogen_bonds_accepted": 1, "angle_from_the_leaving_atom": 113}, {"atoms": "Ge3–Si4", "group": "SiH₃", "length_ang": 2.398, "bond_order": 0.93, "charge": 0.44, "angle_from_the_leaving_atom": 131}, {"atoms": "Ge3–O5", "group": "O(Si)", "length_ang": 1.895, "bond_order": 0.58, "charge": -1.01, "hydrogen_bonds_accepted": 0, "angle_from_the_leaving_atom": 96}, {"atoms": "Ge3–O8", "group": "O(O)", "length_ang": 2.382, "bond_order": 0.22, "charge": -0.53, "hydrogen_bonds_accepted": 1, "angle_from_the_leaving_atom": 86}], "other_changing_bonds": [{"atoms": "O8–H36", "length_ang": 1.5, "bond_order": 0.21}, {"atoms": "O13–H32", "length_ang": 1.512, "bond_order": 0.2}, {"atoms": "O14–H32", "length_ang": 1.038, "bond_order": 0.63}, {"atoms": "O14–H34", "length_ang": 1.159, "bond_order": 0.47}, {"atoms": "O15–H34", "length_ang": 1.266, "bond_order": 0.37}, {"atoms": "O15–H36", "length_ang": 1.037, "bond_order": 0.64}]}, {"point": "intermediate 1", "what": "an adduct", "molecules": "GeSi₄C₂H₁₅O₅⁻ + H₃O⁺ + 2 H₂O", "free_energy_at_25_C_kJ_per_mol": {"ωB97M-V": 60.4, "PBE0-D3(BJ)": 59.1, "r²SCAN-D4": 50.5, "LC-ωPBE-D3(BJ)": 62.4, "ωB97M-V in C-PCM": 65.2}, "energy_without_thermal_terms_by_ωB97M-V_kJ_per_mol": -8.6, "centre": "Ge3", "centre's_charge": 0.82, "centre's_neighbours": [{"atoms": "Ge3–Si7", "group": "SiH₃, which leaves", "length_ang": 2.401, "bond_order": 0.93, "charge": 0.43}, {"atoms": "Ge3–O2", "group": "O(Si)", "length_ang": 1.863, "bond_order": 0.63, "charge": -0.93, "hydrogen_bonds_accepted": 1, "angle_from_the_leaving_atom": 112}, {"atoms": "Ge3–Si4", "group": "SiH₃", "length_ang": 2.384, "bond_order": 0.94, "charge": 0.45, "angle_from_the_leaving_atom": 130}, {"atoms": "Ge3–O5", "group": "O(Si)", "length_ang": 1.895, "bond_order": 0.58, "charge": -1.01, "hydrogen_bonds_accepted": 0, "angle_from_the_leaving_atom": 101}, {"atoms": "Ge3–O8", "group": "O(O)", "length_ang": 2.291, "bond_order": 0.24, "charge": -0.53, "hydrogen_bonds_accepted": 1, "angle_from_the_leaving_atom": 88}]}, {"point": "saddle 2", "what": "Between the two ends of its descents, Si7–O8 forms and Ge3–O8 breaks.", "unstable_mode_per_cm": "79i", "that_mode_mostly_changes": ["Si7–O8"], "free_energy_at_25_C_kJ_per_mol": {"ωB97M-V": 82.0, "PBE0-D3(BJ)": 77.6, "r²SCAN-D4": 73.0, "LC-ωPBE-D3(BJ)": 83.9, "ωB97M-V in C-PCM": 89.4}, "energy_without_thermal_terms_by_ωB97M-V_kJ_per_mol": 12.3, "centre": "Ge3", "centre's_charge": 0.82, "centre's_neighbours": [{"atoms": "Ge3–Si7", "group": "SiH₃(O), which leaves", "length_ang": 2.399, "bond_order": 0.9, "charge": 0.51}, {"atoms": "Ge3–O2", "group": "O(Si)", "length_ang": 1.861, "bond_order": 0.64, "charge": -0.94, "hydrogen_bonds_accepted": 1, "angle_from_the_leaving_atom": 107}, {"atoms": "Ge3–Si4", "group": "SiH₃", "length_ang": 2.41, "bond_order": 0.94, "charge": 0.44, "angle_from_the_leaving_atom": 129}, {"atoms": "Ge3–O5", "group": "O(Si)", "length_ang": 1.824, "bond_order": 0.71, "charge": -0.97, "hydrogen_bonds_accepted": 0, "angle_from_the_leaving_atom": 110}, {"atoms": "Ge3–O8", "group": "O(O)(Si)", "length_ang": 2.952, "bond_order": 0.04, "charge": -0.57, "hydrogen_bonds_accepted": 1, "angle_from_the_leaving_atom": 52}], "other_changing_bonds": [{"atoms": "Si7–O8", "length_ang": 2.395, "bond_order": 0.14}], "other_imaginary_modes_counted_as_real_per_cm": ["10i"]}, {"point": "intermediate 2", "what": "an intermediate with the bond whole", "molecules": "GeSi₄C₂H₁₅O₅⁻ + H₃O⁺ + 2 H₂O", "free_energy_at_25_C_kJ_per_mol": {"ωB97M-V": 68.5, "PBE0-D3(BJ)": 63.0, "r²SCAN-D4": 54.8, "LC-ωPBE-D3(BJ)": 74.9, "ωB97M-V in C-PCM": 76.5}, "energy_without_thermal_terms_by_ωB97M-V_kJ_per_mol": -0.4, "centre": "Ge3", "centre's_charge": 0.76, "centre's_neighbours": [{"atoms": "Ge3–Si7", "group": "SiH₃(O), which leaves", "length_ang": 2.457, "bond_order": 0.8, "charge": 0.61}, {"atoms": "Ge3–O2", "group": "O(Si)", "length_ang": 1.876, "bond_order": 0.63, "charge": -0.94, "hydrogen_bonds_accepted": 1, "angle_from_the_leaving_atom": 111}, {"atoms": "Ge3–Si4", "group": "SiH₃", "length_ang": 2.42, "bond_order": 0.94, "charge": 0.42, "angle_from_the_leaving_atom": 131}, {"atoms": "Ge3–O5", "group": "O(Si)", "length_ang": 1.831, "bond_order": 0.7, "charge": -0.97, "hydrogen_bonds_accepted": 0, "angle_from_the_leaving_atom": 107}], "imaginary_modes_counted_as_real_per_cm": ["16i"]}, {"point": "saddle 3", "what": "Between the two ends of its descents, Ge3–O8 forms, Ge3–Si7 breaks, O8–O9 breaks and H33 moves from O13 to O12.", "unstable_mode_per_cm": "357i", "that_mode_mostly_changes": ["O8–O9", "Ge3–O8"], "free_energy_at_25_C_kJ_per_mol": {"ωB97M-V": 79.1, "PBE0-D3(BJ)": 67.7, "r²SCAN-D4": 44.8, "LC-ωPBE-D3(BJ)": 97.1, "ωB97M-V in C-PCM": 87.1}, "energy_without_thermal_terms_by_ωB97M-V_kJ_per_mol": 16.3, "centre": "Ge3", "centre's_charge": 0.73, "centre's_neighbours": [{"atoms": "Ge3–Si7", "group": "SiH₃(O), which leaves", "length_ang": 2.555, "bond_order": 0.64, "charge": 0.7}, {"atoms": "Ge3–O2", "group": "O(Si)", "length_ang": 1.883, "bond_order": 0.61, "charge": -0.94, "hydrogen_bonds_accepted": 1, "angle_from_the_leaving_atom": 115}, {"atoms": "Ge3–Si4", "group": "SiH₃", "length_ang": 2.426, "bond_order": 0.93, "charge": 0.41, "angle_from_the_leaving_atom": 133}, {"atoms": "Ge3–O5", "group": "O(Si)", "length_ang": 1.84, "bond_order": 0.69, "charge": -0.97, "hydrogen_bonds_accepted": 0, "angle_from_the_leaving_atom": 103}, {"atoms": "Ge3–O8", "group": "O(O)(Si)", "length_ang": 2.652, "bond_order": 0.14, "charge": -0.54, "hydrogen_bonds_accepted": 1, "angle_from_the_leaving_atom": 41}], "other_changing_bonds": [{"atoms": "Si7–O8", "length_ang": 1.811, "bond_order": 0.46}, {"atoms": "O8–O9", "length_ang": 1.557, "bond_order": 0.82}], "other_imaginary_modes_counted_as_real_per_cm": ["6i"]}, {"point": "the products' complex", "molecules": "GeSi₄H₁₂O₃ + C₂H₄O₂ + 3 H₂O", "free_energy_at_25_C_kJ_per_mol": {"ωB97M-V": -443.2, "PBE0-D3(BJ)": -417.1, "r²SCAN-D4": -426.2, "LC-ωPBE-D3(BJ)": -438.2, "ωB97M-V in C-PCM": -440.4}, "energy_without_thermal_terms_by_ωB97M-V_kJ_per_mol": -511.7, "centre": "Ge3", "centre's_charge": 1.29, "centre's_neighbours": [{"atoms": "Ge3–Si7", "group": "SiH₃(O), which leaves", "length_ang": 3.183, "bond_order": 0, "charge": 1.01}, {"atoms": "Ge3–O2", "group": "O(Si)", "length_ang": 1.784, "bond_order": 0.74, "charge": -0.96, "hydrogen_bonds_accepted": 0}, {"atoms": "Ge3–Si4", "group": "SiH₃", "length_ang": 2.384, "bond_order": 0.91, "charge": 0.48}, {"atoms": "Ge3–O5", "group": "O(Si)", "length_ang": 1.802, "bond_order": 0.71, "charge": -0.95, "hydrogen_bonds_accepted": 1}, {"atoms": "Ge3–O8", "group": "O(Si)", "length_ang": 1.818, "bond_order": 0.67, "charge": -0.96, "hydrogen_bonds_accepted": 1}]}], "barrier": {"at_25_C_kJ_per_mol": {"ωB97M-V": 82.0, "PBE0-D3(BJ)": 77.6, "r²SCAN-D4": 73.0, "LC-ωPBE-D3(BJ)": 97.1, "ωB97M-V in C-PCM": 89.4}, "range_over_the_methods_kJ_per_mol": 24.1, "that_range_as_percent_of_ωB97M-V's_barrier": 29, "by_ωB97M-V_it_runs": "from the separate reactants to saddle 2", "its_parts_by_ωB97M-V_kJ_per_mol": {"energy_in_a_vacuum": 4.2, "the_continuum": 8.1, "zero_point_energy": 8.1, "thermal_enthalpy": -4.6, "minus_T_times_entropy": 66.2}, "the_same_rise_by_the_structures'_B3LYP-D4_kJ_per_mol": 72.5}, "rates": [{"celsius": 25, "barrier_by_ωB97M-V_kJ_per_mol": 82.0, "log10_of_the_rate_per_second_with_1_mol_per_L_of_etchant": {"ωB97M-V": -1.6, "PBE0-D3(BJ)": -0.8, "r²SCAN-D4": 0.0, "LC-ωPBE-D3(BJ)": -4.2, "ωB97M-V in C-PCM": -2.9}, "log10_of_the_dilute_rate_constant_from_the_separate_reactants_by_ωB97M-V_L_per_mol_s": -1.6}, {"celsius": 80, "barrier_by_ωB97M-V_kJ_per_mol": 94.1, "log10_of_the_rate_per_second_with_1_mol_per_L_of_etchant": {"ωB97M-V": -1.0, "PBE0-D3(BJ)": -0.4, "r²SCAN-D4": 0.3, "LC-ωPBE-D3(BJ)": -3.2, "ωB97M-V in C-PCM": -2.1}}], "another_path": {"mechanism": "oxidation in one step", "points": ["the reactants' complex", {"point": "saddle 4", "what": "Between the two ends of its descents, Ge3–O8 forms, Si7–O8 forms, Ge3–Si7 breaks, O8–O9 breaks and H36 moves from O8 to O9.", "unstable_mode_per_cm": "479i", "that_mode_mostly_changes": ["O8–O9", "Ge3–O8"], "free_energy_at_25_C_kJ_per_mol": {"ωB97M-V": 92.3, "PBE0-D3(BJ)": 78.7, "r²SCAN-D4": 50.5, "LC-ωPBE-D3(BJ)": 110.4, "ωB97M-V in C-PCM": 111.6}, "energy_without_thermal_terms_by_ωB97M-V_kJ_per_mol": 33.6, "centre": "Ge3", "centre's_charge": 0.78, "centre's_neighbours": [{"atoms": "Ge3–Si7", "group": "SiH₃(O), which leaves", "length_ang": 2.535, "bond_order": 0.65, "charge": 0.68}, {"atoms": "Ge3–O2", "group": "O(Si)", "length_ang": 1.863, "bond_order": 0.64, "charge": -0.96, "hydrogen_bonds_accepted": 1, "angle_from_the_leaving_atom": 103}, {"atoms": "Ge3–Si4", "group": "SiH₃", "length_ang": 2.409, "bond_order": 0.93, "charge": 0.41, "angle_from_the_leaving_atom": 137}, {"atoms": "Ge3–O5", "group": "O(Si)", "length_ang": 1.832, "bond_order": 0.69, "charge": -0.97, "hydrogen_bonds_accepted": 0, "angle_from_the_leaving_atom": 105}, {"atoms": "Ge3–O8", "group": "O(O)(Si)", "length_ang": 2.588, "bond_order": 0.17, "charge": -0.54, "hydrogen_bonds_accepted": 1, "angle_from_the_leaving_atom": 42}], "other_changing_bonds": [{"atoms": "Si7–O8", "length_ang": 1.82, "bond_order": 0.44}, {"atoms": "O8–O9", "length_ang": 1.606, "bond_order": 0.77}]}, "the products' complex"], "barrier_at_25_C_kJ_per_mol": {"ωB97M-V": 92.3, "PBE0-D3(BJ)": 78.7, "r²SCAN-D4": 50.5, "LC-ωPBE-D3(BJ)": 110.4, "ωB97M-V in C-PCM": 111.6}}, "net_reaction": {"about": "That bond's reaction with the neutral reagent, between separate molecules in the continuum with no explicit water, each at 1 mol/L but for water, which is pure. The path's own products may differ from these, as by taking up water. Against eight measured equilibria, ωB97M-V's net reactions are 28 kJ/mol (109%) too favourable for the four in which HF replaces a borate's OH, and 6 (47%) off on average for the rest.", "smiles": "CC(=O)OO + [SiH3][O][Ge]([SiH3])([SiH3])[O][SiH3] >> CC(=O)O + [SiH3][O][Ge]([SiH3])([O][SiH3])[O][SiH3]", "free_energy_at_25_C_kJ_per_mol": {"ωB97M-V": -459.9, "PBE0-D3(BJ)": -435.2, "r²SCAN-D4": -441.3, "LC-ωPBE-D3(BJ)": -455.0, "CCSD(T)": -465.6, "ωB97M-V in C-PCM": -459.3}, "energy_without_thermal_terms_by_ωB97M-V_kJ_per_mol": -468.1}, "starts_in_the_search": 8276, "series": ["Ge–SiH₃, with SiH₃ or OSiH₃ on the centre, in which what changes is the number of OSiH₃ groups on the centre", "Ge(OSiH₃)₂(SiH₃)–SiH₃ with each etchant"], "structures_ang": {"the separate cluster": ["Si -0.005 -1.655 -2.049", "O -0.300 -0.248 -1.256", "Ge 0.333 0.657 0.190", "Si 0.072 2.978 -0.361", "Si 2.351 -0.391 0.980", "O -0.933 0.296 1.449", "Si -2.214 -0.737 1.462", "H -1.198 -2.535 -1.968", "H 0.291 -1.371 -3.475", "H 1.157 -2.356 -1.442", "H 1.013 3.329 -1.453", "H 0.357 3.797 0.842", "H -1.330 3.180 -0.801", "H 2.025 -1.772 1.409", "H 2.853 0.398 2.132", "H 3.362 -0.408 -0.105", "H -2.766 -0.748 2.838", "H -3.272 -0.299 0.516", "H -1.796 -2.114 1.091"], "the reactants' complex": ["Si 2.530 2.775 -1.178", "O 1.242 1.750 -1.083", "Ge 0.192 1.037 0.255", "Si 1.139 1.675 2.377", "O 0.576 -0.730 -0.032", "Si 2.066 -1.426 -0.212", "Si -2.067 1.557 -0.372", "O -3.027 -2.038 1.035", "O -2.032 -2.452 1.976", "C -1.333 -1.427 2.515", "C -0.301 -1.949 3.467", "O -1.521 -0.262 2.231", "O -1.935 -0.825 -3.331", "O 0.362 0.675 -3.493", "O -1.486 -2.248 -1.031", "H 2.824 2.982 -2.616", "H 2.218 4.079 -0.541", "H 3.719 2.190 -0.508", "H 1.626 0.464 3.074", "H 2.272 2.604 2.133", "H 0.098 2.362 3.177", "H 1.968 -2.829 0.253", "H 2.491 -1.407 -1.632", "H 3.065 -0.688 0.602", "H -2.004 2.407 -1.587", "H -2.858 0.340 -0.636", "H -2.656 2.333 0.746", "H 0.686 1.070 -2.652", "H -0.245 -1.279 4.335", "H 0.672 -1.923 2.949", "H -0.513 -2.978 3.781", "H -0.731 -1.724 -0.676", "H -1.934 -1.381 -4.124", "H 0.243 1.429 -4.090", "H -1.114 -0.276 -3.401", "H -1.723 -1.780 -1.870", "H -2.507 -2.109 0.158"], "saddle 1": ["Si -1.772 -1.030 -2.297", "O -1.078 -0.201 -1.051", "Ge -1.029 -0.714 0.721", "Si -1.253 1.170 2.186", "O -2.795 -1.399 0.715", "Si -4.298 -0.766 0.658", "Si 0.066 -2.830 1.043", "O 1.167 0.208 0.682", "O 2.177 -0.772 0.405", "C 2.770 -0.657 -0.786", "C 3.754 -1.768 -1.008", "O 2.538 0.232 -1.591", "O 0.399 1.951 -1.868", "O 0.988 3.800 -0.224", "O 2.311 2.399 1.240", "H -1.553 -2.491 -2.143", "H -3.232 -0.774 -2.383", "H -1.133 -0.563 -3.551", "H -2.673 1.288 2.606", "H -0.849 2.414 1.488", "H -0.408 0.970 3.387", "H -5.161 -1.593 -0.227", "H -4.921 -0.739 2.010", "H -4.292 0.628 0.133", "H 0.756 -3.253 -0.199", "H -0.981 -3.831 1.370", "H 1.029 -2.761 2.167", "H -0.272 1.316 -1.520", "H 3.906 -2.371 -0.105", "H 4.708 -1.337 -1.346", "H 3.364 -2.409 -1.815", "H 0.668 3.088 -0.908", "H 1.222 1.413 -1.799", "H 1.621 3.188 0.530", "H 0.196 4.124 0.237", "H 1.879 1.472 1.062", "H 2.183 2.596 2.181"], "intermediate 1": ["Si -2.585 1.348 -1.145", "O -1.277 0.411 -0.751", "Ge -1.057 -0.561 0.823", "Si -0.885 0.853 2.734", "O -2.898 -0.997 0.923", "Si -3.933 -2.012 0.174", "Si -0.087 -2.720 0.417", "O 1.020 0.357 0.514", "O 2.103 -0.420 1.032", "C 2.983 -0.786 0.105", "C 4.105 -1.594 0.678", "O 2.872 -0.504 -1.085", "O 0.774 0.456 -2.321", "O 1.240 2.948 -2.393", "O 1.657 2.917 0.252", "H -3.709 0.536 -1.668", "H -3.047 2.116 0.037", "H -2.131 2.281 -2.204", "H -2.094 0.783 3.597", "H -0.709 2.251 2.267", "H 0.298 0.441 3.529", "H -3.474 -2.366 -1.197", "H -4.093 -3.280 0.939", "H -5.270 -1.369 0.066", "H 0.857 -2.665 -0.724", "H -1.179 -3.678 0.109", "H 0.625 -3.179 1.634", "H -0.039 0.398 -1.707", "H 4.081 -1.608 1.774", "H 5.060 -1.181 0.321", "H 4.014 -2.623 0.295", "H 0.958 1.475 -2.428", "H 1.548 0.094 -1.775", "H 1.366 3.071 -1.410", "H 0.440 3.448 -2.622", "H 1.437 1.952 0.406", "H 1.029 3.407 0.803"], "saddle 2": ["Si -2.802 0.296 -2.211", "O -1.530 0.240 -1.145", "Ge -1.572 -0.206 0.660", "Si -1.562 1.909 1.816", "O -3.313 -0.735 0.763", "Si -4.189 -2.123 0.814", "Si -0.135 -2.104 0.962", "O 1.377 -0.253 0.809", "O 2.665 -0.882 0.788", "C 3.240 -0.945 -0.402", "C 4.562 -1.650 -0.358", "O 2.754 -0.481 -1.431", "O 0.774 1.074 -1.978", "O 1.326 3.274 -0.864", "O 2.067 2.214 1.464", "H -3.414 -1.042 -2.386", "H -3.839 1.251 -1.751", "H -2.240 0.756 -3.503", "H -2.975 2.287 2.068", "H -0.913 2.932 0.964", "H -0.841 1.779 3.106", "H -5.618 -1.756 0.653", "H -3.806 -3.053 -0.279", "H -4.014 -2.820 2.114", "H 0.670 -2.500 -0.213", "H -1.190 -3.183 1.025", "H 0.522 -2.213 2.282", "H -0.123 0.741 -1.641", "H 4.819 -1.978 0.656", "H 5.336 -0.968 -0.742", "H 4.513 -2.520 -1.032", "H 0.967 1.999 -1.534", "H 1.494 0.431 -1.658", "H 1.627 2.968 0.040", "H 0.527 3.801 -0.705", "H 3.026 2.197 1.594", "H 1.809 1.264 1.254"], "intermediate 2": ["Si -2.779 0.445 -2.125", "O -1.466 0.365 -1.116", "Ge -1.457 -0.023 0.719", "Si -1.669 2.158 1.745", "O -3.170 -0.658 0.840", "Si -3.920 -2.114 0.714", "Si 0.042 -1.909 1.200", "O 1.299 -0.624 0.493", "O 2.630 -1.206 0.446", "C 3.214 -1.112 -0.745", "C 4.563 -1.765 -0.754", "O 2.714 -0.557 -1.715", "O 0.804 1.184 -1.994", "O 1.494 3.169 -0.584", "O 2.001 1.745 1.625", "H -3.424 -0.882 -2.275", "H -3.780 1.415 -1.616", "H -2.273 0.897 -3.443", "H -3.107 2.449 1.974", "H -1.094 3.190 0.848", "H -0.951 2.180 3.045", "H -3.209 -3.026 -0.219", "H -4.042 -2.774 2.038", "H -5.286 -1.870 0.183", "H 0.446 -2.872 0.136", "H -1.188 -2.689 1.699", "H 0.811 -1.970 2.475", "H -0.096 0.850 -1.647", "H 4.821 -2.192 0.222", "H 5.310 -1.013 -1.049", "H 4.556 -2.556 -1.520", "H 1.069 2.020 -1.430", "H 1.490 0.466 -1.806", "H 1.654 2.749 0.306", "H 0.746 3.774 -0.456", "H 1.681 0.863 1.307", "H 1.566 1.895 2.478"], "saddle 3": ["Si -2.654 0.492 -2.305", "O -1.373 0.500 -1.254", "Ge -1.405 0.210 0.606", "Si -1.527 2.476 1.466", "O -3.172 -0.292 0.702", "Si -4.052 -1.673 0.783", "Si -0.153 -1.873 1.395", "O 1.055 -0.781 0.602", "O 2.476 -1.416 0.602", "C 3.040 -1.448 -0.590", "C 4.365 -2.158 -0.563", "O 2.557 -0.971 -1.612", "O 0.989 1.043 -2.053", "O 1.910 2.933 -0.638", "O 2.103 1.566 1.665", "H -3.301 -0.842 -2.357", "H -3.666 1.506 -1.922", "H -2.105 0.821 -3.643", "H -2.943 2.925 1.473", "H -0.731 3.387 0.606", "H -0.994 2.527 2.852", "H -3.370 -2.806 0.105", "H -4.326 -2.054 2.193", "H -5.350 -1.430 0.102", "H -0.266 -2.927 0.352", "H -1.439 -2.117 2.181", "H 0.795 -2.274 2.480", "H 0.032 0.839 -1.749", "H 4.675 -2.423 0.454", "H 5.118 -1.511 -1.038", "H 4.267 -3.072 -1.170", "H 1.346 1.839 -1.485", "H 1.549 0.235 -1.822", "H 1.963 2.532 0.272", "H 1.267 3.657 -0.566", "H 1.657 0.732 1.397", "H 1.663 1.850 2.479"], "the products' complex": ["Si -3.251 -0.524 -0.827", "O -2.260 -0.233 0.456", "Ge -0.510 -0.054 0.754", "Si 0.349 2.167 0.857", "O 0.285 -1.316 -0.256", "Si 0.251 -2.968 -0.102", "Si -1.506 -1.407 3.458", "O -0.381 -0.833 2.392", "O -0.738 1.138 -1.780", "C -0.211 1.752 -2.707", "C -0.958 2.714 -3.584", "O 1.069 1.639 -3.004", "O 2.353 -0.115 -1.606", "O 3.616 0.444 0.769", "O 2.380 -0.996 2.776", "H -3.768 0.740 -1.403", "H -2.560 -1.308 -1.878", "H -4.398 -1.314 -0.313", "H 1.369 2.387 -0.182", "H 0.923 2.325 2.214", "H -0.826 3.048 0.684", "H 1.214 -3.418 0.931", "H -1.112 -3.419 0.269", "H 0.633 -3.530 -1.418", "H -0.768 -1.852 4.663", "H -2.246 -2.556 2.881", "H -2.473 -0.345 3.829", "H 1.614 -0.635 -1.218", "H -2.035 2.654 -3.391", "H -0.744 2.510 -4.643", "H -0.603 3.735 -3.367", "H 2.847 0.191 -0.806", "H 1.561 0.976 -2.396", "H 3.151 -0.042 1.494", "H 3.717 1.351 1.093", "H 2.618 -1.927 2.645", "H 1.399 -0.981 2.716"], "saddle 4": ["Si 0.189 -0.452 -4.242", "O -0.118 -0.216 -2.637", "Ge 1.044 0.276 -1.268", "Si 0.886 2.679 -1.197", "O 2.643 -0.007 -2.116", "Si 3.816 -1.155 -2.151", "Si 0.829 -1.643 0.376", "O 0.309 -0.098 1.185", "O -0.098 -0.280 2.728", "C -0.059 0.870 3.386", "C -0.509 0.696 4.817", "O 0.265 1.941 2.896", "O -2.619 -0.383 -1.638", "O -3.594 -0.086 2.566", "O -2.132 0.699 0.593", "H -1.119 -0.662 -4.909", "H 1.043 -1.644 -4.463", "H 0.859 0.732 -4.838", "H -0.484 3.063 -0.774", "H 1.868 3.198 -0.211", "H 1.173 3.259 -2.535", "H 4.183 -1.597 -0.780", "H 3.398 -2.342 -2.939", "H 5.013 -0.556 -2.794", "H -0.453 -2.375 0.574", "H 1.870 -1.984 1.385", "H 1.375 -2.459 -0.801", "H -2.392 0.232 -0.301", "H -0.458 -0.350 5.145", "H 0.106 1.335 5.465", "H -1.555 1.039 4.882", "H -1.721 -0.372 -2.063", "H -2.721 0.359 1.357", "H -3.199 0.240 3.392", "H -3.601 -1.053 2.659", "H -1.184 0.417 0.796", "H -2.852 -1.321 -1.546"]}, "run_times": ["search by a learned potential (OrbMol-v2) plus a model of solvation (37 atoms): 1,083 s on 32 vCPUs (AMD EPYC).", "convergence of saddles, with the descents to their ends, by B3LYP-D4 in C-PCM water, in PySCF, 4 runs (37 atoms): 1,706 to 3,373 s each on 16 vCPUs (AMD EPYC, Intel Xeon).", "relaxation of the lowest candidates by B3LYP-D4 in C-PCM water, in PySCF, 5 runs (37 atoms): 68 to 1,258 s each on 16 vCPUs (AMD EPYC, Intel Xeon).", "vibrations by B3LYP-D4 in C-PCM water, in PySCF, 16 runs (37 atoms): 800 to 1,414 s each on 32 vCPUs (AMD EPYC, Intel Xeon).", "search by a learned potential (OrbMol-v2) plus a model of solvation, 3 runs (18 to 20 atoms): 198 to 634 s each on 16 vCPUs (AMD EPYC, Intel Xeon).", "relaxation of the lowest candidates by B3LYP-D4 in C-PCM water, in PySCF, 2 runs (19 to 20 atoms): 308 to 335 s each on 8 vCPUs (AMD EPYC).", "vibrations by B3LYP-D4 in C-PCM water, in PySCF, 3 runs (18 to 20 atoms): 214 to 484 s each on 16 vCPUs (AMD EPYC, Intel Xeon).", "relaxation of the lowest candidates by B3LYP-D4 in C-PCM water, in PySCF, 3 runs (8 to 18 atoms): 30 to 246 s each on 4 vCPUs (AMD EPYC).", "search by a learned potential (OrbMol-v2) plus a model of solvation, 2 runs (8 to 9 atoms): 22 to 279 s each on 4 vCPUs (AMD EPYC).", "vibrations by B3LYP-D4 in C-PCM water, in PySCF, 2 runs (8 to 9 atoms): 50 to 58 s each on 4 vCPUs (AMD EPYC).", "def2-TZVPD single points in PySCF, in four functionals in SMD water, and in ωB97M-V also in C-PCM and a vacuum, 8 runs (37 atoms): 1,189 to 2,167 s each on 8 vCPUs (AMD EPYC, Intel Xeon).", "def2-TZVPD single points in PySCF, in four functionals in SMD water, and in ωB97M-V also in C-PCM and a vacuum, 5 runs (8 to 20 atoms): 44 to 504 s each on 4 vCPUs (AMD EPYC)."]}